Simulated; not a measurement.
{"property": "formation energy and charge levels of a defect in a 2D semiconductor or insulator", "host": "monolayer SnS₂ (1T)", "formula": "SnS2", "defect": "a vacancy on a site of S", "symbol": "v_S", "series": ["Atoms on a site of S, in monolayer SnS₂, with what is put in changing", "Monolayers with a vacancy on the site of an anion, with the host changing"], "method": "Plane-wave PAW DFT in our DFT code, on a free-standing monolayer that repeats only in its plane, with no symmetry and no vibrations. r²SCAN+rVV10 made 65 rough relaxations in a cell of 36 sites at one k-point, from different sites, remade bonds, random moves and net spins, and from the lowest neutral shapes among 120 relaxations in the learned potential PET-MAD and in another. r²SCAN+rVV10 relaxed the lowest few at each charge in the main cell of 108 sites at Γ, and HSE06, which has no dispersion here, relaxed the lowest few of those, and each charge's shape at the next. r²SCAN+rVV10 also tried HSE06's lowest. rev-vdW-DF2 relaxed only r²SCAN+rVV10's lowest, or failing that HSE06's. Each of these three functionals has its own lattice, which is held. Forces were brought under 0.025 eV/Å. The charges from −2 to +2 were tried. The screened hybrid is a single point on HSE06's structure. It is r²SCAN with a share of exact exchange that follows the sheet's calculated screening, from 13% at short range to 100% at long range. Spin–orbit coupling is only in the values that name it, which are single points with any moment along the normal. Each listed charge's lowest state in the main cell was tested by our DFT code's search for lower electronic states. A charged cell is corrected to a lone defect by our own form of the dielectric-slab correction (after Komsa and others, Phys. Rev. X 4, 031044), with r²SCAN+rVV10's static polarisabilities and the far atoms' potentials.", "lab_check_and_known_error": "This kind missed its lab check for levels, sites and ionisation energies, and passed it for the type of doping. The levels were measured by tunnelling in Mo and W dichalcogenides on substrates, while these sheets are free, and are themselves uncertain by 0.1 to 0.35 eV. With spin–orbit shifts added, HSE06's one-electron levels missed 21 measured depths by 0.30 eV on average (14% of the gap, against a mark of 10%), mostly by being shallower, and ordered 87% of clearly different pairs rightly. Its charge transition levels missed 12 by 0.29 eV (15%), the screened hybrid's by 0.27 (14%), and both ordered only 55% rightly. HSE06 had the measured type of doping in 24 of 26 cases, and the site, shape or spin in 10 of 14, some of them measured on thicker crystals, and two hosts' ionisation energies missed by 3% on average. Before doubtful measurements were set aside those were 25 of 29, 10 of 15 and, for three hosts, 6%. No formation energy was checked against a measurement. In r²SCAN+rVV10, and mostly in Mo and W dichalcogenides, a cell about twice as large moved formation energies and levels by 0.02 eV on average (under 1% of the mean energy or gap), though a shallow carrier's can move by 0.2. In that functional VASP repeated 49 formation energies to 0.02 eV on average (0.7% of their mean size), and 99 levels to under 0.01 eV (0.3% of the gap). In 59 cases from across this kind, a search with three times the starts found an HSE06 state that was over 0.1 eV lower (4% of a typical gap) at 10 of 195 charges, by up to 0.85 eV, though at none in a Mo or W dichalcogenide.", "definitions": "A defect counts as named while its guests stay near their sites and no other atom leaves its own by most of a bond. Other defects of the same atoms, such as swaps, weren't searched in full. Charge transition levels are thermodynamic, between the lowest shapes and spins found at each charge, and include the weakly screened energy of charging a sheet in vacuum. Of the band gaps, only the screened hybrid's and G₀W₀'s have that energy too, so a level just beyond another method's edge (a negative depth) can be inside a free sheet's gap. The screened hybrid's depths can be a few tenths of an eV too large, as its gap is mostly wider than G₀W₀'s and lacks spin–orbit coupling. A substrate or a dielectric would narrow the gap, and make donors and acceptors shallower. A carrier spreads over the cell if its mean weight on the outer half of the atoms is over 60% of that on all. A charge that is only such a carrier isn't counted, and a method that doesn't hold a charge has no value for its levels. A defect that is positive at mid-gap acts as a donor, and one that is negative as an acceptor, while a neutral one may still be a deep trap. There two charges are given where a level lies within 0.1 eV, and a neutral defect's spread carrier counts as given up. The screening length is 2π times the in-plane polarisability. One-electron levels are Kohn–Sham eigenvalues above that method's valence band, aligned by the far atoms with no charge correction. They're among the ten bands on either side of the last filled one, less those that spread over the cell. Without spin or spin–orbit coupling each holds two electrons. HSE06's solid reservoirs have r²SCAN+rVV10's cells, which are scaled to its own minimum unless they hold layers, chains or molecules. In a limit that is rich in one of the host's elements, the monolayer sets the other's, and no further compound is considered. A method in which the monolayer is unstable against its elements has no such limits. Heights count from the bent sheet, and nearest atoms are in Å from the defect's middle, with z along the normal. Moments are Hirshfeld's. A small v is a vacancy.", "notes": ["In the screened hybrid the charge -2 is stable over less than 0.15 eV, which is within the method's error."], "host_values": {"lattice_constants_Å": {"HSE06": [3.66], "r²SCAN+rVV10": [3.655], "rev-vdW-DF2": [3.683]}, "bonds_in_HSE06_Å": {"Sn–S": [2.56]}, "band_gap_eV": {"HSE06": 2.52, "screened hybrid": 3.58, "r²SCAN+rVV10": 1.95, "rev-vdW-DF2": 1.48, "r²SCAN+rVV10 with spin–orbit coupling": 1.96, "G₀W₀ from r²SCAN, on HSE06's structure": 3.38}, "valence_band_from_the_vacuum_eV": {"HSE06": -7.44, "screened hybrid": -8.03, "r²SCAN+rVV10": -7.11, "rev-vdW-DF2": -6.95, "r²SCAN+rVV10 with spin–orbit coupling": -7.11}, "static_screening_length_in_r²SCAN+rVV10_Å": 46.2, "carriers_trapped_by_the_perfect_sheet": {"about": "In the same cells and methods, the sheet with no defect was searched for a pair of holes or of electrons that traps itself, from joined atoms and broken bonds, and in HSE06 for a single carrier, from a few distortions. A positive depth means that they are lower trapped than in the band, and a negative one that the state is metastable. No barrier to trapping was calculated, and none of this was checked against a measurement.", "states": [{"carriers": "two holes", "structure_in_HSE06": "Of the host's atoms, these have drawn together: S–S from 3.66 to 2.11 Å. Of the host's atoms, these have drawn apart: S–Sn from 2.56 to 3.73 Å and S–Sn from 2.56 to 3.74 Å. The sheet bends by 0.2 Å across the cell.", "transition": "(+2/0)", "above_the_valence_band_eV": {"HSE06": 0.08, "screened hybrid": 0.51, "r²SCAN+rVV10": -0.37}}]}, "formation_energy_eV_per_formula_unit": {"HSE06": -1.36, "r²SCAN+rVV10": -1.38, "rev-vdW-DF2": -1.11}}, "formation_energy_when_neutral_eV": {"from α-S": {"HSE06": 1.89, "r²SCAN+rVV10": 2.1, "rev-vdW-DF2": 1.58}, "Sn-rich": {"HSE06": 1.21, "r²SCAN+rVV10": 1.41, "rev-vdW-DF2": 1.02}, "S-rich": {"HSE06": 1.89, "r²SCAN+rVV10": 2.1, "rev-vdW-DF2": 1.58}}, "charge_with_the_Fermi_level_at_mid_gap": {"HSE06": "+1 or 0", "screened hybrid": "+1 or 0", "r²SCAN+rVV10": "+1 or 0", "rev-vdW-DF2": "+1 or 0"}, "charges_stable_within_the_gap": {"HSE06": [2, 1, 0], "screened hybrid": [2, 1, 0, -1, -2]}, "charge_transition_levels": [{"transition": "(+2/+1)", "from_the_vacuum_eV": {"HSE06": -6.38, "screened hybrid": -6.49, "r²SCAN+rVV10": -6.5, "rev-vdW-DF2": -6.61, "r²SCAN+rVV10 with spin–orbit coupling": -6.5}, "above_the_valence_band_eV": {"HSE06": 1.06, "screened hybrid": 1.53, "r²SCAN+rVV10": 0.61, "rev-vdW-DF2": 0.34, "r²SCAN+rVV10 with spin–orbit coupling": 0.61}, "below_the_conduction_band_eV": {"HSE06": 1.46, "screened hybrid": 2.05, "r²SCAN+rVV10": 1.34, "rev-vdW-DF2": 1.15, "r²SCAN+rVV10 with spin–orbit coupling": 1.34}}, {"transition": "(+1/0)", "from_the_vacuum_eV": {"HSE06": -6.11, "screened hybrid": -6.13, "r²SCAN+rVV10": -6.1, "rev-vdW-DF2": -6.28, "r²SCAN+rVV10 with spin–orbit coupling": -6.1}, "above_the_valence_band_eV": {"HSE06": 1.33, "screened hybrid": 1.89, "r²SCAN+rVV10": 1.01, "rev-vdW-DF2": 0.66, "r²SCAN+rVV10 with spin–orbit coupling": 1.01}, "below_the_conduction_band_eV": {"HSE06": 1.19, "screened hybrid": 1.69, "r²SCAN+rVV10": 0.94, "rev-vdW-DF2": 0.82, "r²SCAN+rVV10 with spin–orbit coupling": 0.94}}, {"transition": "(0/-1)", "from_the_vacuum_eV": {"HSE06": -4.81, "screened hybrid": -4.89, "r²SCAN+rVV10": -4.92, "r²SCAN+rVV10 with spin–orbit coupling": -4.92}, "above_the_valence_band_eV": {"HSE06": 2.64, "screened hybrid": 3.14, "r²SCAN+rVV10": 2.19, "r²SCAN+rVV10 with spin–orbit coupling": 2.2}, "below_the_conduction_band_eV": {"HSE06": -0.11, "screened hybrid": 0.45, "r²SCAN+rVV10": -0.24, "r²SCAN+rVV10 with spin–orbit coupling": -0.24}}, {"transition": "(-1/-2)", "from_the_vacuum_eV": {"HSE06": -4.45, "screened hybrid": -4.45, "r²SCAN+rVV10": -4.44, "r²SCAN+rVV10 with spin–orbit coupling": -4.44}, "above_the_valence_band_eV": {"HSE06": 2.99, "screened hybrid": 3.58, "r²SCAN+rVV10": 2.67, "r²SCAN+rVV10 with spin–orbit coupling": 2.68}, "below_the_conduction_band_eV": {"HSE06": -0.47, "screened hybrid": 0.01, "r²SCAN+rVV10": -0.72, "r²SCAN+rVV10 with spin–orbit coupling": -0.72}}], "agreement_of_the_methods": "HSE06, r²SCAN+rVV10 and rev-vdW-DF2 agree on the sign of the formation energy from the elements, and span 0.52 eV, or 25% of the largest. HSE06, screened hybrid, r²SCAN+rVV10 and rev-vdW-DF2 agree on its charge at mid-gap, though a level lies close to there. From the vacuum, the 4 functionals' (+2/+1) levels span 0.23 eV, or 9% of HSE06's gap. From the vacuum, the 4 functionals' (+1/0) levels span 0.18 eV, or 7% of HSE06's gap. From the vacuum, the 3 functionals' (0/-1) levels span 0.11 eV, or 4% of HSE06's gap. From the vacuum, the 3 functionals' (-1/-2) levels span 0.01 eV, or 0% of HSE06's gap.", "states": [{"charge": 2, "method": "HSE06", "net_spin_μB": 0, "structure": "A site of S is empty, and around it Sn–Sn is 4.11 Å, against 3.66 Å in the perfect sheet.", "one_electron_levels_in_the_gap_eV": {"HSE06": ["2.34: empty, 65% on S, 35% on Sn"], "r²SCAN+rVV10 with spin–orbit coupling": ["1.73 (×2): empty"]}, "charge_correction_eV": 2.4, "nearest_atoms": ["Sn -2.05 1.19 -0.30", "Sn 0.00 -2.37 -0.31", "Sn 2.05 1.19 -0.31", "S -1.82 3.08 1.33", "S 1.82 3.08 1.33", "S -3.58 0.04 1.33", "S 1.75 -3.12 1.32", "S 3.58 0.04 1.32", "S -1.75 -3.12 1.33", "S 0.00 2.05 -1.49", "S -1.78 -1.02 -1.49", "S 1.77 -1.02 -1.49"]}, {"charge": 1, "method": "HSE06", "net_spin_μB": 1, "structure": "A site of S is empty, and around it Sn–Sn is 3.92 (×2) and 4.14 Å, against 3.66 Å in the perfect sheet. The sheet bends by 0.2 Å across the cell.", "largest_moments_μB": ["Sn 0.33", "S 0.15", "S 0.15", "S 0.12", "S 0.12"], "one_electron_levels_in_the_gap_eV": {"HSE06": ["1.22: up, filled, 63% on S, 37% on Sn", "2.28: down, empty, 63% on S, 37% on Sn"], "r²SCAN+rVV10 with spin–orbit coupling": ["1.07: filled", "1.71: empty"]}, "charge_correction_eV": 0.61, "nearest_atoms": ["Sn -1.87 1.08 0.13", "Sn -0.06 -2.36 -0.40", "Sn 2.01 1.23 -0.40", "S 1.72 -3.09 1.24", "S 3.54 0.05 1.24", "S -1.74 -3.16 1.33", "S 1.87 3.09 1.33", "S 1.75 -1.01 -1.58", "S 0.00 2.14 -1.49", "S -1.85 -1.07 -1.49", "S -3.72 -0.08 1.54", "S -1.79 3.26 1.54"]}, {"charge": 0, "method": "HSE06", "net_spin_μB": 0, "structure": "A site of S is empty, and around it Sn–Sn is 3.78 (×2) and 4.14 Å, against 3.66 Å in the perfect sheet. The sheet bends by 0.3 Å across the cell.", "one_electron_levels_in_the_gap_eV": {"HSE06": ["0.99: filled, 66% on S, 34% on Sn"], "r²SCAN+rVV10 with spin–orbit coupling": ["0.11 (×2): filled", "0.94 (×2): filled"]}, "nearest_atoms": ["Sn 0.00 -1.92 0.54", "Sn 2.07 1.07 -0.46", "Sn -2.07 1.07 -0.46", "S -1.81 3.00 1.18", "S 1.81 3.00 1.18", "S -3.63 0.09 1.32", "S 3.63 0.09 1.33", "S 0.00 2.00 -1.64", "S 1.94 -1.09 -1.53", "S -1.93 -1.09 -1.53", "S -2.07 -3.21 1.67", "S 2.07 -3.21 1.67"]}, {"charge": -1, "method": "HSE06", "net_spin_μB": 1, "structure": "A site of S is empty, and around it Sn–Sn is 3.42, 3.81 and 3.97 Å, against 3.66 Å in the perfect sheet. The sheet bends by 0.2 Å across the cell.", "largest_moments_μB": ["Sn 0.29", "S 0.14", "S 0.14", "S 0.13", "S 0.09"], "one_electron_levels_in_the_gap_eV": {"HSE06": ["0.17: up, filled, 92% on S, 8% on Sn", "1.03: up, filled, 68% on S, 32% on Sn", "1.73: up, filled, 63% on S, 37% on Sn", "0.14: down, filled, 92% on S, 8% on Sn", "0.21: down, filled, 92% on S, 8% on Sn", "1.15: down, filled, 67% on S, 33% on Sn"], "r²SCAN+rVV10 with spin–orbit coupling": ["0.12: filled", "0.17: filled", "0.21: filled", "0.97: filled", "1.07: filled", "1.59: filled"]}, "charge_correction_eV": 0.59, "nearest_atoms": ["Sn -0.07 -1.91 0.36", "Sn -1.89 0.95 -0.14", "Sn 2.05 1.13 -0.54", "S 1.85 3.02 1.20", "S 3.59 0.10 1.26", "S -1.78 3.21 1.38", "S -3.74 -0.02 1.49", "S 0.05 2.10 -1.66", "S 1.92 -1.06 -1.60", "S -2.03 -1.17 -1.54", "S 2.05 -3.20 1.60", "S -2.05 -3.24 1.65"], "next_states_found": [{"higher_by_eV": {"HSE06": 0.07}, "net_spin_μB": 1, "structure": "A site of S is empty, and around it Sn–Sn is 3.23 and 3.84 (×2) Å, against 3.66 Å in the perfect sheet. The sheet bends by 0.2 Å across the cell."}]}, {"charge": -2, "method": "HSE06", "net_spin_μB": 0, "structure": "A site of S is empty, and around it Sn–Sn is 3.27 and 3.86 (×2) Å, against 3.66 Å in the perfect sheet. The sheet bends by 0.2 Å across the cell.", "one_electron_levels_in_the_gap_eV": {"HSE06": ["0.14: filled, 92% on S, 8% on Sn", "0.23: filled, 92% on S, 8% on Sn", "0.35: filled, 92% on S, 8% on Sn", "1.12: filled, 69% on S, 31% on Sn", "1.67: filled, 64% on S, 36% on Sn"], "r²SCAN+rVV10 with spin–orbit coupling": ["0.13 (×2): filled", "0.22 (×2): filled", "0.34 (×2): filled", "1.05 (×2): filled", "1.59 (×2): filled"]}, "charge_correction_eV": 2.38, "nearest_atoms": ["Sn -1.75 0.88 0.26", "Sn -0.12 -1.95 0.26", "Sn 2.01 1.16 -0.55", "S 3.58 0.10 1.24", "S 1.87 3.05 1.23", "S -2.06 -1.19 -1.45", "S 1.93 -1.03 -1.64", "S 0.07 2.18 -1.64", "S 2.10 -3.23 1.58", "S -1.75 3.44 1.57", "S -3.87 -0.14 1.67", "S -2.05 -3.28 1.67"]}], "lowest_neutral_shapes_of_the_search": [{"method": "r²SCAN+rVV10, roughly, in the small cell", "above_the_lowest_eV": 0.0, "net_spin_μB": 0, "structure": "A site of S is empty, and around it Sn–Sn is 3.72, 3.74 and 4.07 Å, against 3.66 Å in the perfect sheet. The sheet bends by 0.2 Å across the cell."}, {"method": "r²SCAN+rVV10, roughly, in the small cell", "above_the_lowest_eV": 0.15, "net_spin_μB": 0, "structure": "A site of S is empty, and around it Sn–Sn is 3.55 (×2) and 4.06 Å, against 3.66 Å in the perfect sheet. Of the host's atoms, these have drawn apart: S–Sn from 2.57 to 3.59 Å."}], "run_times": ["r²SCAN+rVV10 single point in our DFT code (36 atoms): 12 s on 4 vCPUs (AMD EPYC).", "r²SCAN+rVV10 rough relaxations of the search, up to eight in turn, in our DFT code, 13 runs (35 atoms): 28 to 657 s each on 4 vCPUs (AMD EPYC, Intel Xeon).", "relaxations with a learned potential, and not DFT (35 atoms): 11 s on one shared H100.", "relaxations with the learned potential PET-MAD, and not DFT (35 atoms): 102 s on 16 vCPUs (AMD EPYC).", "r²SCAN+rVV10 single point in our DFT code, 7 runs (107 to 108 atoms): 27 to 71 s each on 16 vCPUs (AMD EPYC).", "r²SCAN+rVV10 relaxation in our DFT code, 7 runs (107 atoms): 47 to 204 s each on 16 vCPUs (AMD EPYC, Intel Xeon).", "HSE06 single point in our DFT code (108 atoms): 14 s on one H100.", "HSE06 relaxation in our DFT code, 4 runs (107 atoms): 11 to 19 s each on one H200.", "HSE06 relaxation in our DFT code, 7 runs (107 atoms): 105 to 868 s each on 16 vCPUs (AMD EPYC, Intel Xeon).", "HSE06 relaxation in our DFT code, 3 runs (107 atoms): 15 to 27 s each on one H100.", "HSE06 search for a lower electronic state in our DFT code, 3 runs (107 atoms): 22 to 26 s each on one H200.", "r²SCAN+rVV10 search for a lower electronic state in our DFT code, 5 runs (107 atoms): 86 to 219 s each on 16 vCPUs (AMD EPYC, Intel Xeon).", "screened hybrid single point in our DFT code (108 atoms): 26 s on one H200.", "screened hybrid single point with a search for a lower electronic state in our DFT code, 3 runs (107 atoms): 29 to 72 s each on one H200.", "rev-vdW-DF2 single point in our DFT code (108 atoms): 23 s on 16 vCPUs (AMD EPYC).", "rev-vdW-DF2 relaxation with a search for a lower electronic state in our DFT code, 5 runs (107 atoms): 34 to 256 s each on 16 vCPUs (AMD EPYC).", "r²SCAN+rVV10 spin–orbit single point in our DFT code (108 atoms): 13 s on one H200.", "r²SCAN+rVV10 spin–orbit single point with a search for a lower electronic state in our DFT code, 3 runs (107 atoms): 10 to 23 s each on one H200.", "screened hybrid single point with a search for a lower electronic state in our DFT code (107 atoms): 69 s on one H100.", "HSE06 search for a lower electronic state in our DFT code (107 atoms): 26 s on one H100.", "r²SCAN+rVV10 spin–orbit single point with a search for a lower electronic state in our DFT code (107 atoms): 26 s on one H100.", "HSE06 search for a lower electronic state in our DFT code (107 atoms): 1,100 s on 16 vCPUs (Intel Xeon).", "screened hybrid single point with a search for a lower electronic state in our DFT code (107 atoms): 1,286 s on 16 vCPUs (AMD EPYC).", "r²SCAN+rVV10 spin–orbit single point with a search for a lower electronic state in our DFT code (107 atoms): 130 s on 32 vCPUs (Intel Xeon)."]}